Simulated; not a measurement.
{"formula": "Zr5Fe4Ag", "space_group": "P4/mmm", "property": "plasma frequency and Fermi velocity", "method": {"name": "r²SCAN", "program": "The DFT code and BoltzTraP2 26.3.1", "known_error": "In our tests on 28 metals, its plasma frequencies missed the measured ones by 13% in the median and were mostly too high, most of all in the magnets Fe and FeSn, at 1.7 and 2.6 times the measured."}, "notes": ["BoltzTraP2 interpolated the bands from 814 irreducible k-points. The sums over the Fermi surface are at 300 K, without spin–orbit coupling. The plasma frequency is Drude's, unscreened. All electrons are taken to have one mean free path λ, which isn't calculated. Correlations that make electrons heavier are left out.", "These are the figures of the magnetic order that is given, and can change much with that order.", "The remaining notes are on the crystal's structure and ground state.", "r²SCAN puts the magnetic metals Cr, Fe and Co too low in energy beside many of their compounds, so one that has been made can seem unstable, most of all where that element is among its competing phases.", "r²SCAN can give a metal moments that are too large, or that the real one lacks, and can choose the wrong order."], "caution": "The crystal's structure or ground state is in some doubt; see the notes after the results.", "structure": {"cell": {"a": 3.205, "c": 16.629}, "sites": [["Zr", "1a", 0, 0, 0], ["Zr", "2g", 0, 0, 0.189], ["Zr", "2g", 0, 0, 0.3785], ["Fe", "2h", 0.5, 0.5, 0.0949], ["Fe", "2h", 0.5, 0.5, 0.2873], ["Ag", "1d", 0.5, 0.5, 0.5]], "relaxed_in": "r²SCAN", "starting_structure": "a guess, made by putting other elements into a known structure and scaling its cell"}, "values": {"plasma_frequency_eV": 3.24, "rms_fermi_velocity_1e5_m_per_s": 3.58, "resistivity_times_mean_free_path_1e-16_ohm_m2": 18.0, "lowest_plasma_frequency_eV": 1.95, "highest_plasma_frequency_eV": 3.72, "resistivity_times_mean_free_path_along_best_axis_1e-16_ohm_m2": 13.8, "resistivity_times_mean_free_path_along_worst_axis_1e-16_ohm_m2": 46.6}, "ground_state": {"method": "r²SCAN", "program": "dft", "energy_above_hull_meV_per_atom": 111, "magnetic_order": "antiferromagnetic", "kind_of_order_is_decided_in_this_method": false}, "notes_on_the_results": {"notes": ["The plasma frequency is 3.72 eV in the ab plane and 1.95 along c, with a root mean square of 3.24. On their own k-mesh, these sums have 0.54 states per eV and atom at the Fermi level.", "The resistivity times λ is 13.8 × 10⁻¹⁶ Ω m² in the ab plane and 46.6 along c, with a harmonic mean of 18.0.", "The remaining notes are on the crystal's structure and ground state.", "The magnetic order is undecided, since the lowest states are too close to rank with confidence."]}, "run_times": {"this_property": ["r²SCAN single point with band energies, 8 runs (10 atoms, 484 k-points, spin-polarised): from 29 s (bands at 57 k-points) to 99 s (bands at 320 k-points) on 16 vCPUs (Intel Xeon), summing to 8.0 min.", "BoltzTraP2, band interpolation and Boltzmann transport, 4 runs (10 atoms, 20 bands): from 4 s (57 irreducible k-points) to 11 s (814 irreducible k-points) on 4 vCPUs, summing to 27 s.", "Together these used 2.2 vCPU-hours."]}}